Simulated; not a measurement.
{"formula": "TlTaS3", "space_group": "Pnma", "property": "relaxed structure and ground state", "method": {"name": "r²SCAN+D4", "program": "dft", "in_general": "The crystal is relaxed with density functional theory in a plane-wave PAW code, using r²SCAN+D4, with spin. That is r²SCAN, a meta-GGA functional, with the D4 correction for dispersion forces. DFT starts from a learned potential's guess (PET-MAD or PET-OMat) where that lies near the starting structure, and from the starting structure too where the guess goes far. A few collinear magnetic orders are tried wherever a moment survives, and the relaxation keeps the starting symmetry unless such an order lowers it. All this is at 0 K, for perfectly ordered crystals, without zero-point energy, spin–orbit coupling or a Hubbard U. D4 adds an attraction between pairs of atoms, whose strength goes by their elements, their numbers of neighbours and their estimated charges, and a term for triples. For many elements the pairs' strength can change abruptly with the number of neighbours, which put steps of up to 40 meV per atom in the energies of their measured crystals as we scaled the cells. Such steps turned up with Be, Na, Mg, K, Ca, Cr, Mn, Fe, Co, Ni, Rb, Sr, Tc, Ru, Pd, In, Sn, Cs, Ba, Eu, Re, Os, Tl and Pb, though seldom with some of them. Smaller ones, of up to about 7 meV per atom, also turned up with some of the other elements, most often Mo and W.", "caveats": ["Spin–orbit coupling, which is left out, may narrow or close this gap. In our tests on 202 insulators with thallium, pooled over methods from PBE and r²SCAN to hybrids and G₀W₀, it took 0.15 eV off the gap in the median, and up to 1.0."]}, "notes": ["The dispersion term of r²SCAN+D4 can change abruptly with an atom's number of neighbours. As we scaled measured crystals' cells, this put steps of up to 13 meV per atom in the energies of some with Tl. We didn't check this crystal or its elements' references for such a step. One could make its cell and energy wrong."], "structure": {"cell": {"a": 9.254, "b": 3.509, "c": 14.336}, "sites": [["Tl", "4c", 0.0294, 0.25, 0.1722], ["Ta", "4c", 0.3383, 0.25, 0.9304], ["S", "4c", 0.2436, 0.25, 0.7866], ["S", "4c", 0.3102, 0.25, 0.5005], ["S", "4c", 0.4782, 0.25, 0.0991]], "relaxed_in": "r²SCAN+D4", "starting_structure": "a measured one from the Crystallography Open Database", "before_relaxation": {"space_group": "Pnma", "cell": {"a": 9.228, "b": 3.503, "c": 14.209}, "sites": [["Tl", "4c", 0.0272, 0.25, 0.1708], ["Ta", "4c", 0.3393, 0.25, 0.9306], ["S", "4c", 0.2454, 0.25, 0.7854], ["S", "4c", 0.3105, 0.25, 0.5015], ["S", "4c", 0.4758, 0.25, 0.1]]}}, "values": {"volume_Å3_per_atom": 23.28, "density_g_per_cm3": 6.87, "formation_energy_eV_per_atom": -0.971, "band_gap_eV": 0.63, "least_direct_gap_eV": 0.65, "magnetic_order": "none"}, "measured": ["Measured at an unlisted temperature: a = 9.228 Å, b = 3.503 Å and c = 14.209 Å (Teske et al., Zeitschrift für anorganische und allgemeine Chemie 628, 1511, 2002; COD 1535386). The relaxed volume is 1.4% larger. In the measured cell, the relaxed fractional coordinates put every atom within 0.03 Å of its measured place."], "notes_on_the_results": {"notes": ["Relaxed TlTaS₃: space group Pnma, 20 atoms in the primitive cell, 23.28 Å³ per atom, 6.87 g/cm³", "Neighbours: Tl has 8 S at 3.13 to 3.37 Å and 2 Tl at 3.51 Å. Ta has 6 S at 2.24 to 2.74 Å [TaS₆ octahedron, uneven bonds, angles 80 to 99°]. S1 has 1 Ta at 2.24 Å and 4 Tl (2 at 3.13 and 2 at 3.19 Å). S2 has 2 Ta at 2.44 Å (92° apart) and 3 Tl (1 at 3.20 and 2 at 3.37 Å). S3 has 3 Ta (2 at 2.48 and 1 at 2.74 Å) and 1 Tl at 3.31 Å. The shortest Ta–Ta distance is 3.51 Å.", "Formation energy: −0.971 eV per atom, from hcp Tl (space group P6_3/mmc), bcc Ta (space group Im-3m) and orthorhombic S₈ (space group Fddd).", "Magnetism: no moments survive from a start with parallel spins.", "Band gap (r²SCAN+D4): 0.63 eV, indirect, from Γ to a point near k = (0.25, 0, 0). At their nearest, the two edges' k-points lie 0.17 Å⁻¹ apart. The least direct gap is 0.65 eV, at a point near k = (0.17, 0, 0). Spin–orbit coupling, which is left out, may narrow or close this gap. In our tests on 202 insulators with thallium, pooled over methods from PBE and r²SCAN to hybrids and G₀W₀, it took 0.15 eV off the gap in the median, and up to 1.0. Here k is in the reciprocal axes of the conventional cell."]}, "run_times": {"this_calculation": ["r²SCAN+D4 single point, 2 runs (20 atoms): 18 s (20 k-points, spin-polarised) and 22 s (96 k-points) on 4 vCPUs (AMD EPYC).", "r²SCAN+D4 relaxation, 2 runs (20 atoms): 8 s (84 k-points, 2 steps) and 15 s (42 k-points, 9 steps) on 16 vCPUs (AMD EPYC).", "r²SCAN+D4 single point with band energies, 2 runs (20 atoms, 60 k-points): 13 s (bands at 88 k-points) and 14 s (bands at 11 k-points) on 16 vCPUs (AMD EPYC).", "r²SCAN+D4 single point with band energies, 2 runs (20 atoms, 60 k-points, bands at 7 k-points): 12 to 16 s each on 4 vCPUs (AMD EPYC).", "Together these used 18 vCPU-minutes."]}}